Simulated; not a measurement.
{"material": "amorphous Ti₀.₉Ta₀.₁O₂.₀₅ on 4H-SiC", "family": "amorphous insulators on GaN and silicon carbide", "design": {"channel": "4H-SiC", "host": "Ti", "guest": "Ta", "share": 0.1, "nitrogen": 0}, "what": "one cell of amorphous Ti₀.₉Ta₀.₁O₂.₀₅", "formula": "Ta4Ti31O72", "method": "Quenched from the melt with the learned potential PET-MAD, which also gave the vibrations, and relaxed with its cell in r²SCAN (our DFT code). The gap with vibrations is from one snapshot, so its difference from the gap at rest is noisy. A gap is at Γ. It passes over one filled level for every 20 anions, and up to as many empty ones that are spread over fewer than ten atoms. The number of empty levels that are passed over is 1 in r²SCAN, 1 in HSE06, and in dielectric-dependent PBE0 1 at rest and 2 in the snapshot. So those four gaps may not all end on the same level. With 1 empty level passed over in each, and the same filled ones, the gaps would be 3.29, 4.48, 4.76 and 4.40 eV. Our DFT code is version 0.2.0, and VASP is version 6.6.1, in our patched build r10. PET-MAD gives forces in two ways, as the gradient of its energy and by a quicker direct prediction, which needn't agree with it. This cell was quenched with the gradient, and the glasses in the method's own check against measurements with the direct forces. The optical permittivity is from r²SCAN in VASP.", "check_against_measurements": {"summary": "Barriers for holes were compared with 18 photoemission values from three groups, mostly of simple oxides on GaN. A change of insulator within one group's values was 0.63 eV off, against 1.03 eV for predicting no change, but among the metal oxides alone it was hardly better than predicting no change. Barriers for electrons failed the same check (1.6 eV off, no better than no change), and oxynitrides, the interface's own dipole and the other properties are unchecked.", "properties": {"barrier for holes": {"bar": "missed, with an error in a change of 0.63 eV, where 0.5 was allowed and predicting no change gives 1.03", "least_change_taken_as_resolved": "0.65 eV"}}, "failed": {"barrier for electrons": "an error in a change of 1.63 eV, against a bar of 0.50 and 1.60 for predicting no change"}}, "known_limit": "Against 12 measured cases on GaN and SiC, ten of this method's conduction edges were within about 0.8 eV, as often high as low. MgO's was about 3 eV too low, and that of an oxide of Al and Ti 1.5 eV too high. So a change in the barrier for electrons between insulators was no better than predicting none.", "caveats": ["By our own rule, a cell is partly crystallised if its cations' strongest Bragg peak is over half a perfect crystal's. Glassy ones have 0.15 to 0.4 of it, and some lie between.", "The hybrid's gaps of these glasses can miss those of real films by about 2 eV either way. Silica's is 9.9 eV against a measured 8.9 (Afanas'ev and Stesmans, 2000), and MgO's barriers on GaN are 2.3 eV for holes and 0.1 for electrons, against a measured 1.2 and 2.8 (Supardan and colleagues, 2019)."], "quench_ps": 14.4, "partly_crystallised": false, "density_g_cm3": 4.047, "optical_permittivity_zz": 5.0, "gap_ev": {"r2scan": 3.285, "hse06": 4.475, "dielectric_dependent_pbe0": 4.762, "dielectric_dependent_pbe0_with_vibrations": 4.491}, "cations": {"Ta": {"anions_around": 6.0, "median_bond_angstrom": 1.973}, "Ti": {"anions_around": 5.355, "median_bond_angstrom": 1.917}}, "largest_force_left_ev_angstrom": 0.047, "structure_from_learned_potential": {"lattice_angstrom": [[11.165, 0.0, 0.0], [0.0, 11.165, 0.0], [0.0, 0.0, 11.165]], "sites_fractional": [["O", 0.6964, 0.7256, 0.0189], ["O", 0.2113, 0.4463, 0.904], ["O", 0.3425, 0.0158, 0.0493], ["O", 0.7851, 0.0369, 0.0776], ["O", 0.214, 0.4506, 0.3926], ["O", 0.5188, 0.102, 0.2313], ["O", 0.0664, 0.7796, 0.1404], ["Ti", 0.7287, 0.1207, 0.9345], ["Ti", 0.7755, 0.5812, 0.5334], ["O", 0.8961, 0.5316, 0.0625], ["Ti", 0.7873, 0.4054, 0.0433], ["O", 0.4524, 0.532, 0.3428], ["O", 0.7141, 0.4686, 0.664], ["Ti", 0.0789, 0.4839, 0.9914], ["Ti", 0.0959, 0.0283, 0.3447], ["O", 0.4505, 0.3847, 0.0982], ["Ti", 0.7214, 0.8775, 0.42], ["O", 0.2065, 0.9556, 0.2536], ["O", 0.4961, 0.9493, 0.6615], ["O", 0.4068, 0.6681, 0.7043], ["Ti", 0.5689, 0.623, 0.9912], ["Ti", 0.8355, 0.1132, 0.2272], ["Ti", 0.4914, 0.1532, 0.3931], ["O", 0.3704, 0.0531, 0.4487], ["O", 0.6291, 0.6456, 0.5736], ["O", 0.7879, 0.95, 0.2888], ["Ti", 0.033, 0.1952, 0.9316], ["O", 0.2111, 0.7519, 0.7638], ["O", 0.4447, 0.4701, 0.5753], ["O", 0.0167, 0.3339, 0.0154], ["Ta", 0.8628, 0.3932, 0.7123], ["O", 0.821, 0.2767, 0.16], ["O", 0.6237, 0.7395, 0.3541], ["O", 0.5257, 0.622, 0.1568], ["Ti", 0.1659, 0.928, 0.7244], ["O", 0.4143, 0.8466, 0.2019], ["Ti", 0.0542, 0.8053, 0.9672], ["O", 0.8782, 0.6798, 0.7783], ["O", 0.0442, 0.7589, 0.6251], ["Ta", 0.4718, 0.7006, 0.3093], ["O", 0.0242, 0.3171, 0.6501], ["O", 0.4018, 0.7529, 0.4645], ["O", 0.9916, 0.0848, 0.2354], ["Ti", 0.5084, 0.3392, 0.9467], ["Ti", 0.1224, 0.1981, 0.5959], ["Ti", 0.2755, 0.1126, 0.928], ["Ta", 0.4951, 0.987, 0.1163], ["O", 0.4694, 0.8401, 0.8912], ["O", 0.5749, 0.03, 0.9673], ["O", 0.7646, 0.9814, 0.5434], ["Ti", 0.2477, 0.8287, 0.161], ["O", 0.661, 0.1006, 0.7727], ["Ti", 0.4294, 0.9191, 0.5159], ["Ti", 0.2668, 0.7093, 0.5992], ["O", 0.6562, 0.2568, 0.9824], ["O", 0.6374, 0.4783, 0.9907], ["O", 0.6255, 0.6462, 0.8232], ["O", 0.5057, 0.4253, 0.8071], ["O", 0.816, 0.384, 0.8717], ["O", 0.1813, 0.5462, 0.6683], ["O", 0.9236, 0.5373, 0.614], ["O", 0.6195, 0.8767, 0.1463], ["Ti", 0.7751, 0.8587, 0.122], ["Ti", 0.1636, 0.4031, 0.7502], ["O", 0.2794, 0.6856, 0.2462], ["O", 0.8367, 0.737, 0.478], ["O", 0.0584, 0.9125, 0.8485], ["O", 0.8327, 0.7343, 0.2134], ["O", 0.8103, 0.2467, 0.6417], ["O", 0.3974, 0.2229, 0.9196], ["Ti", 0.7447, 0.3428, 0.3154], ["Ti", 0.7116, 0.1209, 0.6112], ["O", 0.2533, 0.3086, 0.6187], ["O", 0.4059, 0.6146, 0.9479], ["O", 0.2838, 0.007, 0.804], ["O", 0.5866, 0.1734, 0.5245], ["O", 0.2377, 0.8052, 0.9956], ["O", 0.3821, 0.2735, 0.399], ["O", 0.12, 0.1623, 0.4391], ["Ti", 0.7626, 0.7449, 0.8655], ["O", 0.0259, 0.8982, 0.4163], ["O", 0.8831, 0.1429, 0.887], ["Ti", 0.3318, 0.39, 0.4909], ["O", 0.2659, 0.8745, 0.5887], ["Ti", 0.0303, 0.6333, 0.7381], ["O", 0.7898, 0.1888, 0.3646], ["O", 0.5855, 0.3182, 0.3172], ["O", 0.7042, 0.4586, 0.1936], ["O", 0.1539, 0.2257, 0.8228], ["O", 0.5674, 0.9429, 0.4255], ["Ti", 0.5636, 0.9515, 0.8073], ["Ti", 0.0065, 0.7487, 0.4664], ["Ti", 0.9595, 0.6495, 0.1735], ["Ti", 0.5339, 0.4525, 0.2163], ["O", 0.1732, 0.6765, 0.4588], ["Ta", 0.5425, 0.5521, 0.6902], ["O", 0.7064, 0.8785, 0.7981], ["O", 0.013, 0.4652, 0.8082], ["O", 0.1129, 0.5375, 0.1478], ["O", 0.1309, 0.1022, 0.0143], ["O", 0.8849, 0.8224, 0.9869], ["O", 0.0896, 0.0497, 0.6487], ["Ti", 0.1694, 0.5785, 0.3124], ["O", 0.7785, 0.4653, 0.4222], ["Ti", 0.3473, 0.7383, 0.8702], ["O", 0.0618, 0.6511, 0.9149], ["O", 0.004, 0.6228, 0.3321]]}, "structure_after_r2scan": {"lattice_angstrom": [[11.314, -0.133, -0.031], [-0.133, 11.025, -0.047], [-0.031, -0.047, 11.052]], "sites_fractional": [["O", 0.7088, 0.7113, 0.0236], ["O", 0.2097, 0.4537, 0.9015], ["O", 0.3432, 0.027, 0.0488], ["O", 0.7826, 0.0366, 0.0761], ["O", 0.211, 0.4456, 0.389], ["O", 0.5208, 0.0941, 0.2347], ["O", 0.0716, 0.7811, 0.1522], ["Ti", 0.7333, 0.1164, 0.9295], ["Ti", 0.7762, 0.5851, 0.5346], ["O", 0.8981, 0.5275, 0.0643], ["Ti", 0.7801, 0.4056, 0.0423], ["O", 0.4479, 0.5225, 0.338], ["O", 0.7179, 0.4783, 0.6685], ["Ti", 0.0776, 0.4824, 0.9935], ["Ti", 0.0937, 0.0305, 0.3365], ["O", 0.4559, 0.37, 0.091], ["Ti", 0.7188, 0.8755, 0.4216], ["O", 0.2118, 0.9627, 0.2553], ["O", 0.5022, 0.9319, 0.6698], ["O", 0.4098, 0.6726, 0.7112], ["Ti", 0.5687, 0.6239, 0.9893], ["Ti", 0.8351, 0.1155, 0.226], ["Ti", 0.4902, 0.1457, 0.397], ["O", 0.3715, 0.0484, 0.4603], ["O", 0.6303, 0.6504, 0.5702], ["O", 0.7806, 0.9522, 0.2884], ["Ti", 0.0363, 0.1882, 0.9265], ["O", 0.2073, 0.7417, 0.7649], ["O", 0.4373, 0.4813, 0.5731], ["O", 0.0288, 0.3263, 0.0158], ["Ta", 0.8658, 0.4012, 0.7117], ["O", 0.8191, 0.2779, 0.1577], ["O", 0.6183, 0.7411, 0.3492], ["O", 0.5243, 0.6172, 0.1544], ["Ti", 0.1572, 0.9183, 0.7145], ["O", 0.4133, 0.8436, 0.2026], ["Ti", 0.0564, 0.813, 0.9756], ["O", 0.8825, 0.6857, 0.7842], ["O", 0.0415, 0.7736, 0.628], ["Ta", 0.4677, 0.6957, 0.3056], ["O", 0.0245, 0.3182, 0.6515], ["O", 0.4017, 0.7426, 0.4664], ["O", 0.9889, 0.0828, 0.2267], ["Ti", 0.5142, 0.3314, 0.9364], ["Ti", 0.1204, 0.2012, 0.5895], ["Ti", 0.275, 0.1098, 0.9189], ["Ta", 0.4907, 0.9844, 0.1125], ["O", 0.4688, 0.8433, 0.909], ["O", 0.5687, 0.0436, 0.9668], ["O", 0.7631, 0.9823, 0.5451], ["Ti", 0.2445, 0.8262, 0.1679], ["O", 0.6566, 0.1028, 0.7689], ["Ti", 0.4315, 0.9115, 0.5219], ["Ti", 0.2729, 0.6977, 0.5992], ["O", 0.6638, 0.258, 0.9758], ["O", 0.635, 0.4794, 0.9853], ["O", 0.6248, 0.6618, 0.8213], ["O", 0.5123, 0.4274, 0.8001], ["O", 0.8214, 0.3893, 0.8723], ["O", 0.1808, 0.548, 0.6617], ["O", 0.9263, 0.5466, 0.6114], ["O", 0.6163, 0.8732, 0.1283], ["Ti", 0.7716, 0.8578, 0.1257], ["Ti", 0.163, 0.4061, 0.7479], ["O", 0.2786, 0.6808, 0.2506], ["O", 0.8351, 0.7424, 0.4781], ["O", 0.0532, 0.9024, 0.842], ["O", 0.8334, 0.7361, 0.222], ["O", 0.81, 0.2533, 0.6391], ["O", 0.4008, 0.2198, 0.8987], ["Ti", 0.7435, 0.3431, 0.314], ["Ti", 0.7107, 0.1245, 0.6107], ["O", 0.2508, 0.3108, 0.6137], ["O", 0.4043, 0.6162, 0.9492], ["O", 0.2777, 0.9949, 0.8032], ["O", 0.5864, 0.1769, 0.5265], ["O", 0.2373, 0.8086, 0.0007], ["O", 0.3835, 0.2685, 0.3976], ["O", 0.1157, 0.1677, 0.4308], ["Ti", 0.7676, 0.7488, 0.8721], ["O", 0.0259, 0.898, 0.4103], ["O", 0.8838, 0.1424, 0.8799], ["Ti", 0.3324, 0.3901, 0.4827], ["O", 0.2698, 0.865, 0.5923], ["Ti", 0.0357, 0.6449, 0.7458], ["O", 0.7925, 0.1907, 0.366], ["O", 0.5867, 0.3148, 0.3158], ["O", 0.7011, 0.46, 0.1921], ["O", 0.1581, 0.2256, 0.8215], ["O", 0.5653, 0.9424, 0.4312], ["Ti", 0.5656, 0.9495, 0.8178], ["Ti", 0.0046, 0.7496, 0.4681], ["Ti", 0.9547, 0.6516, 0.1756], ["Ti", 0.5327, 0.4444, 0.2131], ["O", 0.1674, 0.6782, 0.4599], ["Ta", 0.543, 0.5588, 0.6877], ["O", 0.7176, 0.8999, 0.8403], ["O", 0.0153, 0.4731, 0.8069], ["O", 0.1103, 0.5375, 0.1496], ["O", 0.1283, 0.0867, 0.0033], ["O", 0.8915, 0.8224, 0.0021], ["O", 0.0947, 0.0484, 0.6417], ["Ti", 0.1628, 0.5768, 0.3148], ["O", 0.7776, 0.4668, 0.4228], ["Ti", 0.3452, 0.7397, 0.8745], ["O", 0.0616, 0.657, 0.9241], ["O", 0.9984, 0.6187, 0.3346]]}, "run_times": ["r²SCAN and HSE06 on the channel's crystal in our DFT code (8 atoms): 8 s on 16 vCPUs (Intel Xeon).", "melt and quench of the insulator on the channel with PET-MAD, 10 runs (287 atoms): 739 to 6,506 s each on 16 vCPUs (AMD EPYC, Intel Xeon).", "r²SCAN relaxation of the stack in our DFT code, 10 runs (383 atoms): 251 to 611 s each on 16 vCPUs (Intel Xeon).", "melt, quench and vibrations of the glass with PET-MAD, on its energy's gradient, 6 runs (107 atoms): 3,656 to 4,447 s each on 4 vCPUs (AMD EPYC).", "r²SCAN relaxation of the glass in our DFT code, 6 runs (107 atoms): 217 to 1,549 s each on 16 vCPUs (AMD EPYC, Intel Xeon).", "levels of the glass in our DFT code, once with HSE06 and twice with dielectric-dependent PBE0, 6 runs (107 atoms): 373 to 1,463 s each on 16 vCPUs (AMD EPYC, Intel Xeon)."]}